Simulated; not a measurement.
{"formula": "V6CrAl", "space_group": "Pm-3", "property": "electric field gradients and quadrupole couplings", "method": {"name": "r²SCAN", "program": "dft", "known_error": "In our tests on 74 crystals, none a known magnet or with a U, 83 quadrupole couplings lay typically 10% from the measured ones, but small ones can be far off, and in four salts with nearly degenerate d orbitals Fe's Mössbauer splittings were mostly 1.6 to 3 times too large."}, "notes": ["The gradients are for atoms at rest. Vzz is the tensor's principal value of largest size. A coupling is the size of eQVzz/h, for the isotope's tabulated quadrupole moment Q (Stone, IAEA, INDC(NDS)-0833, 2021).", "The gradients are those of the magnetic state, whose order, uneven filling of the orbitals or slight distortion can give a site a gradient or an asymmetry that the structure's symmetry forbids. Where it makes a site's atoms differ, the largest is given. An NQR line leaves out the hyperfine field of that order, which would split it.", "The remaining notes are on the crystal's structure and ground state.", "r²SCAN puts the magnetic metals Cr, Fe and Co too low in energy beside many of their compounds, so one that has been made can seem unstable, most of all where that element is among its competing phases.", "r²SCAN can give a metal moments that are too large, or that the real one lacks, and can choose the wrong order."], "values": {"sites": {"V": {"Vzz_1e21_V_per_m2": 4.95, "asymmetry": 0.75, "Vzz_axis": "along ⟨100⟩ (towards a neighbouring V)", "isotope": "51V", "quadrupole_coupling_size_MHz": 6.22, "highest_NQR_line_MHz": 1.25}, "Cr": {"Vzz_1e21_V_per_m2": 0.0}, "Al": {"Vzz_1e21_V_per_m2": 0.0}}}, "structure": {"cell": {"a": 4.744}, "sites": [["V", "6f", 0.2431, 0, 0.5], ["Cr", "1a", 0, 0, 0], ["Al", "1b", 0.5, 0.5, 0.5]], "relaxed_in": "r²SCAN", "starting_structure": "a calculated one from the Alexandria database"}, "ground_state": {"method": "r²SCAN", "program": "dft", "energy_above_hull_meV_per_atom": 64, "magnetic_order": "ferrimagnetic"}, "notes_on_the_results": {"notes": ["By Löwdin's projections, V's d orbitals hold 4.03 electrons, and dxy + dx²−y² − (dxz + dyz)/2 − dz² is −0.22, with z along the axis of Vzz. These counts move charge from anions to cations, so they compare only between sites with like neighbours, and to about 0.03 electron. A positive imbalance makes Vzz more positive, but uneven p orbitals, which aren't counted, often outweigh it."]}, "run_times": {"this_property": ["r²SCAN single point with electric field gradients, 2 runs (8 atoms, spin-polarised): 29 s (2,000 k-points) and 47 s (3,456 k-points) on 16 vCPUs (AMD EPYC).", "r²SCAN single point (8 atoms, 864 k-points, spin-polarised): 46 s on 4 vCPUs (AMD EPYC).", "Together these used 23 vCPU-minutes."]}}